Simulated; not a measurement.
{"formula": "Y2ZnTe", "space_group": "Cmcm", "property": "electric field gradients and quadrupole couplings", "method": {"name": "r²SCAN+rVV10", "program": "dft", "known_error": "In our tests on 74 crystals, none a known magnet or with a U, 83 quadrupole couplings lay typically 10% from the measured ones, but small ones can be far off, and in four salts with nearly degenerate d orbitals Fe's Mössbauer splittings were mostly 1.6 to 3 times too large."}, "notes": ["The gradients are for atoms at rest. Vzz is the tensor's principal value of largest size. A coupling is the size of eQVzz/h, for the isotope's tabulated quadrupole moment Q (Stone, IAEA, INDC(NDS)-0833, 2021). A site's number counts its element's sites in the structure's order.", "Spin–orbit coupling is left out, which can move the gradients at and beside Te. In our tests it moved some heavy elements' by next to nothing, and Bi's in Bi₂Se₃ by over half.", "The gradients are those of the magnetic state, whose order, uneven filling of the orbitals or slight distortion can give a site a gradient or an asymmetry that the structure's symmetry forbids. Where it makes a site's atoms differ, the largest is given. An NQR line leaves out the hyperfine field of that order, which would split it."], "caution": "Some of these results are doubtful; see the notes after them.", "structure": {"cell": {"a": 4.184, "b": 23.555, "c": 4.263}, "sites": [["Y", "4c", 0, 0.063, 0.25], ["Y", "4c", 0, 0.3337, 0.25], ["Zn", "4c", 0, 0.4626, 0.25], ["Te", "4c", 0, 0.1955, 0.25]], "relaxed_in": "r²SCAN+rVV10", "starting_structure": "a calculated one from the Alexandria database"}, "values": {"sites": {"Y1": {"Vzz_1e21_V_per_m2": 2.86, "asymmetry": 0.5}, "Y2": {"Vzz_1e21_V_per_m2": -0.96, "asymmetry": 0.01}, "Zn": {"Vzz_1e21_V_per_m2": -3.15, "asymmetry": 0.48, "Vzz_axis": "along b (towards a neighbouring Y)", "isotope": "67Zn", "quadrupole_coupling_size_MHz": 9.3, "highest_NQR_line_MHz": 2.68}, "Te": {"Vzz_1e21_V_per_m2": -2.32, "asymmetry": 0.41}}}, "ground_state": {"method": "r²SCAN+rVV10", "program": "dft", "energy_above_hull_meV_per_atom": 22, "magnetic_order": "ferromagnetic", "kind_of_order_is_decided_in_this_method": false}, "notes_on_the_results": {"notes": ["At Y1, Y2 and Te, a coarser mesh of k-points may change the gradient by up to a quarter, or by 0.04 × 10²¹ V/m² where it is small.", "The remaining notes are on the crystal's structure and ground state.", "The magnetic order is undecided, since the lowest states are too close to rank with confidence. DFT often gives a metal weak moments that the real one lacks, so this one's may not be real."]}, "run_times": {"this_property": ["r²SCAN+rVV10 single point with electric field gradients, 2 runs (8 atoms, spin-polarised): 46 s (880 k-points) and 1.7 min (1,920 k-points) on 16 vCPUs (AMD EPYC)."]}}